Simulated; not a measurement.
{"formula": "BaLuHO2", "space_group": "P3_221", "property": "refractive index and optical absorption", "method": {"name": "r²SCAN by independent particles, moved to HSE06's gap, without excitons, local fields, phonons or spin–orbit coupling", "program": "dft", "known_error": "In our tests on 54 crystals with direct gaps over 1.2 eV, it missed the refractive index measured below the gap by 3% on average, while Abbe numbers were about a quarter too high, and absorption near the edge was often only half the measured."}, "notes": ["r²SCAN puts lutetium's filled 4f level too high, so it may form the valence top here or mix into it, where a real crystal's doesn't.", "The remaining notes are on the crystal's structure and ground state.", "The gap in r²SCAN is typically 20 to 30% too narrow, by our tests."], "caution": "Some of these results are doubtful; see the notes after them.", "values": {"refractive_index_at_long_wavelengths": 1.98, "electronic_permittivity": 3.92, "refractive_index_at_589_nm": 2.02, "refractive_index_at_589_nm_by_polarisation": {"across c": 2.0, "along c": 2.06}, "birefringence_at_long_wavelengths": 0.045, "birefringence_at_589_nm": 0.051, "abbe_number": 33, "onset_of_direct_absorption_at_1_per_μm_eV": 5.4, "onset_above_band_gap_eV": 0.15, "onset_of_direct_absorption_at_10_per_μm_eV": 5.41, "direct_absorption_at_589_nm_per_μm": 0, "efficiency_of_an_ideal_solar_cell_0.5_μm_thick_by_direct_absorption_percent": 0.0}, "structure": {"cell": {"a": 6.078, "c": 7.394}, "sites": [["Ba", "3a", 0.3386, 0, "2/3"], ["Lu", "3b", 0.3523, 0, "1/6"], ["O", "6c", 0.1242, 0.6354, 0.0335], ["H", "3a", 0.877, 0, "2/3"]], "relaxed_in": "r²SCAN", "starting_structure": "a guess, made by putting other elements into another crystal's structure, and relaxing or resizing it with learned potentials"}, "ground_state": {"method": "r²SCAN", "program": "dft", "energy_above_hull_meV_per_atom": 0, "magnetic_order": "none"}, "notes_on_the_results": {"notes": ["Every transition is moved up by 0.90 eV, which makes the least direct gap 5.40 eV, as in HSE06. The band gap in HSE06 is 5.25 eV, and without phonons nothing is absorbed between the two.", "The transition across r²SCAN's least direct gap, at L, is allowed: its Kane energy 2|p|²/m is 1.61 eV, as a mean over polarisations (1.2 across c and 2.4 along c).", "Up to 12 eV, the mean ε₂, smoothed by 0.1 eV, has a peak of 5.7 at 7.5 eV.", "Spin–orbit coupling, which is left out, narrows the band gap by 0.09 eV, and may move the onsets by as much.", "The onsets share the error of HSE06's gap. In our tests on crystals other than halides to which it gave 4 to 6 eV, HSE06 missed 14 measured band gaps by 0.4 eV on average, nearly always too narrow, and 28 edges of absorption by as much, either way."]}, "run_times": {"this_property": ["HSE06 single point with band energies (15 atoms, 18 k-points, bands at 4 k-points): 27 s on 16 vCPUs (AMD EPYC).", "r²SCAN single point with independent-particle optics (15 atoms, 100 k-points, 152 bands, k·p interpolation between the k-points): 58 s on 4 vCPUs (AMD EPYC).", "r²SCAN single point with independent-particle optics (15 atoms, 100 k-points, 1 k-point for the optics, 58 empty bands): 24 s on 4 vCPUs (AMD EPYC).", "Together these used 13 vCPU-minutes."]}}